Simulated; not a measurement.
{"formula": "BaThV2O8", "space_group": "P-3m1", "property": "relaxed structure and formation energy", "method": {"name": "r²SCAN", "program": "our DFT code", "known_error": "On oxides and halides in our tests, it missed measured formation enthalpies by 0.07 eV per atom and volumes by 1% on average. Its competing phases and elements may have used any of our builds. Put on one zero, their energies agreed within 0.13 meV per atom in nine of ten, but about one magnetic run in fifty ended in another state."}, "notes": ["A learned potential took the relaxation's first steps, and DFT finished it. No distortion of lower symmetry was looked for, except any that an order of spins or orbitals brings, so the crystal may be unstable against one.", "The values with spin–orbit coupling rest on a further run, with no atom moved. All the others leave it out. In our tests on ThN and ThTe, the coupling raised the formation energy by 0.01 eV per atom in our DFT code, but by 0.06 and 0.03 in VASP.", "The hull is built from a list of measured and predicted phases of these elements, in the same method. Most of those were relaxed by a learned potential and then loosely by DFT, which in a few left the potential's cell as it was.", "In our tests the cohesive energies of 22 transition metals missed by 0.4 eV per atom on average, and a compound carries its elements' errors in proportion.", "In our tests the cohesive energies of Th to Cm missed by up to 1 eV per atom.", "A label such as O1 counts that element's sites, in the structure's order.", "The formation energy is relative to bcc Ba, fcc Th, bcc V and O₂ molecules.", "Thorium has no stable isotope, so this crystal is radioactive.", "In our tests on thirteen oxides of pentavalent V, the gap in r²SCAN was from 13% narrower than the measured one to 30% wider, and more often wider."], "values": {"formation_energy_eV_per_atom": -3.15, "energy_above_hull_meV_per_atom": 56, "cohesive_energy_eV_per_atom": 6.49, "band_gap_eV": 4.01, "gap_is_direct": true, "least_direct_gap_eV": 4.01, "density_g_per_cm3": 4.51, "volume_Å3_per_atom": 18.4, "magnetic_order": "none", "formation_energy_with_spin_orbit_eV_per_atom": -3.152, "band_gap_with_spin_orbit_eV": 3.98, "least_direct_gap_with_spin_orbit_eV": 3.98, "dimensions_of_bonding": 3, "is_polar": false, "nearest_neighbours_Å": {"V–O": 1.64, "Th–O": 2.3, "Ba–O": 2.84}, "neighbours": {"Ba": "12 O (6 at 2.84 and 6 at 3.33 Å)", "Th": "6 O at 2.30 Å [ThO₆ octahedron, angles 79 to 101°]", "V": "4 O (1 at 1.64 and 3 at 1.73 Å) [VO₄ tetrahedron]", "O1": "1 V at 1.64 Å and 3 Ba at 3.33 Å", "O2": "1 V at 1.73 Å, 1 Th at 2.30 Å and 1 Ba at 2.84 Å"}, "shortest_distances_of_other_pairs_Å": {"Ba–V": 3.75, "Ba–Th": 3.83, "Th–V": 3.94}, "lowest_mixture_of_other_formulas": [{"formula": "Ba2V2O7", "space_group": "P-1", "share_of_atoms": 0.458, "formation_energy_eV_per_atom": -3.049, "structure_is_from": "the Materials Project"}, {"formula": "ThV2O7", "space_group": "Pnma", "share_of_atoms": 0.417, "formation_energy_eV_per_atom": -3.035, "structure_is_from": "the Materials Project"}, {"formula": "ThO2", "space_group": "Fm-3m", "share_of_atoms": 0.125, "formation_energy_eV_per_atom": -4.194, "structure_is_from": "the Materials Project"}], "energy_above_that_mixture_meV_per_atom": 36}, "structure": {"cell": {"a": 5.767, "c": 7.666}, "sites": [["Ba", "1a", 0, 0, 0], ["Th", "1b", 0, 0, 0.5], ["V", "2d", "1/3", "2/3", 0.2241], ["O", "2d", "1/3", "2/3", 0.0104], ["O", "6i", 0.1692, 0.8308, 0.2973]], "relaxed_in": "r²SCAN", "before_relaxation": {"source": "a calculated one from the Alexandria database", "space_group": "P-3m1", "cell": {"a": 5.857, "c": 7.742}, "sites": [["Ba", "1a", 0, 0, 0], ["Th", "1b", 0, 0, 0.5], ["V", "2d", "1/3", "2/3", 0.2279], ["O", "2d", "1/3", "2/3", 0.012], ["O", "6i", 0.1683, 0.8317, 0.3007]]}}, "notes_on_the_results": {"notes": ["Through its 12 O, Ba shares faces with 2 Th, and edges with 6 Ba and 6 V. Through its 6 O, Th shares faces with 2 Ba, and corners with 6 V. Through its 4 O, V shares edges with 3 Ba, and corners with 3 Th.", "The crystal lies 56 meV per atom above another structure of this formula, one built by analogy with a form of BaThP₂O₈, in space group C2/c. That structure has a formation energy of −3.207 eV per atom and 14.9 Å³ per atom, and is listed with 24 atoms in its primitive cell. On its own mesh of k-points, that structure's gap is 4.0 eV in r²SCAN.", "No moments survive from a start with parallel spins.", "The band gap is direct, at Γ."]}, "run_times": {"relaxation_and_ground_state": ["The learned potential PET-OMat, first guess at the structure, which DFT may not use (12 atoms): 14 s on 4 vCPUs (AMD EPYC).", "Our DFT code, r²SCAN single point, 3 runs (12 atoms): from 7 s (36 k-points) to 26 s (48 k-points, spin-polarised) on 4 vCPUs (Intel Xeon), summing to 46 s.", "Our DFT code, r²SCAN relaxation (12 atoms, 48 k-points, 6 steps): 27 s on 4 vCPUs (Intel Xeon).", "Our DFT code, r²SCAN single point with band energies, 2 runs (12 atoms, 48 k-points): 8 s (bands at 7 k-points) and 12 s (bands at 38 k-points) on 4 vCPUs (Intel Xeon).", "Our DFT code, r²SCAN+SOC single point with band energies (12 atoms, 36 k-points, bands at 7 k-points): 6 s on 16 vCPUs (Intel Xeon).", "Together these used 8.7 vCPU-minutes."]}}